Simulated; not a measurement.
{"formula": "WSeS", "space_group": "P-3m1", "property": "electronic permittivity and Born charges", "method": {"name": "HSE06 perturbation theory, with the ions held, on the structure from r²SCAN+rVV10", "program": "dft", "known_error": "In our tests of HSE06 on 19 crystals without moments, the electronic permittivity was typically 2% from the measured one, and at worst 35% too low."}, "notes": ["The indices and the reflectance, at normal incidence, hold well below the gap and above the vibrations, and the polarisability is by Clausius and Mossotti's relation. A single permittivity is a mean over directions, and the single index and the reflectance follow from the mean electronic permittivity. The principal indices are listed lowest first, and the birefringence is their spread.", "Tensors have x along a and y in the plane of a and b, and a Born tensor is that of the atom at its site's listed position, with a row for each direction of the field. An element's sites are numbered in the structure's order.", "The structure's stability wasn't tested in HSE06.", "The values leave out spin–orbit coupling.", "The remaining notes are on the crystal's structure and ground state.", "With spin–orbit coupling a gap in r²SCAN+rVV10 is usually too narrow, so it needn't be nearer the real one than the gap without."], "caution": "Some of these results are doubtful; see the notes after them.", "structure": {"cell": {"a": 3.232, "c": 25.659}, "sites": [["W", "2d", "1/3", "2/3", 0.1207], ["W", "2d", "1/3", "2/3", 0.6293], ["Se", "2d", "1/3", "2/3", 0.3048], ["Se", "2d", "1/3", "2/3", 0.4365], ["S", "2d", "1/3", "2/3", 0.8191], ["S", "2d", "1/3", "2/3", 0.9393]], "relaxed_in": "r²SCAN+rVV10", "starting_structure": "a calculated one from the Alexandria database"}, "values": {"electronic_permittivity": 10.9, "refractive_index": 3.3, "principal_refractive_indices": [2.372, 3.676, 3.676], "birefringence": 1.304, "reflectance_below_the_gap": 0.286, "electronic_polarisability_Å3_per_formula_unit": 10.6, "electronic_permittivity_tensor": [[13.5, 0, 0], [0, 13.5, 0], [0, 0, 5.62]], "born_charges_e": [{"site": "W1", "mean": -0.44, "tensor": [[-0.48, 0, 0], [0, -0.48, 0], [0, 0, -0.38]]}, {"site": "W2", "mean": -1.01, "tensor": [[-1.27, 0, 0], [0, -1.27, 0], [0, 0, -0.5]]}, {"site": "Se1", "mean": 0.5, "tensor": [[0.63, 0, 0], [0, 0.63, 0], [0, 0, 0.23]]}, {"site": "Se2", "mean": 0.51, "tensor": [[0.64, 0, 0], [0, 0.64, 0], [0, 0, 0.26]]}, {"site": "S1", "mean": 0.23, "tensor": [[0.24, 0, 0], [0, 0.24, 0], [0, 0, 0.21]]}, {"site": "S2", "mean": 0.22, "tensor": [[0.24, 0, 0], [0, 0.24, 0], [0, 0, 0.18]]}]}, "ground_state": {"method": "r²SCAN+rVV10", "program": "dft", "energy_above_hull_meV_per_atom": 13, "magnetic_order": "none"}, "notes_on_the_results": {"notes": ["Where the gap without exact exchange is narrow or closed, as it is here, HSE06's electronic permittivity can be far off.", "The remaining notes are on the crystal's structure and ground state.", "At its size, the gap in r²SCAN+rVV10 is typically 20 to 40% too narrow, by our tests, and can be under half the real one."]}, "run_times": {"this_property": ["HSE06 single point (12 atoms, 49 k-points): 20 s on 16 vCPUs (AMD EPYC).", "HSE06 DFPT permittivity and Born charges with their ground state, 2 runs (12 atoms): 34 min (49 k-points, 144-point k-mesh for the field's response in a reduced basis, 16-point k-mesh for the exact exchange in that response) and 65 min (144 k-points) on 32 vCPUs.", "Together these used 53 vCPU-hours."]}}